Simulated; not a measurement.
{"formula": "PbTiS2", "space_group": "R-3m", "property": "band gap", "method": {"name": "HSE06, without phonons or spin–orbit coupling", "program": "dft", "known_error": "In our tests HSE06 left no gap in two magnets that are measured to have one of about 1 eV or more."}, "notes": ["The calculation keeps the crystal's symmetry, so it could miss a gap that needs orbitals or charges to order, or atoms to pair.", "The remaining notes are on the crystal's structure and ground state.", "Without a U, r²SCAN can turn an insulating sulfide or selenide with moments into a metal, as r²SCAN did GaV₄S₈ in our tests, though most such metals had no gap in HSE06 either."], "caution": "The crystal's structure or ground state is in some doubt; see the notes after the results.", "values": {"band_gap_eV": 0.0, "sizes_of_the_largest_moments_within_atomic_spheres_μB": {"Ti": 0.47}}, "structure": {"cell": {"a": 3.449, "c": 26.076}, "sites": [["Pb", "3a", 0, 0, 0], ["Ti", "3b", 0, 0, 0.5], ["S", "6c", 0, 0, 0.1123]], "relaxed_in": "r²SCAN", "starting_structure": "a calculated one from the Alexandria database"}, "ground_state": {"method": "r²SCAN", "program": "dft", "energy_above_hull_meV_per_atom": 4, "band_gap_eV": 0.0, "band_gap_with_spin_orbit_eV": 0.0, "magnetic_order": "ferromagnetic", "kind_of_order_is_decided_in_this_method": false}, "notes_on_the_results": {"notes": ["Neither spin has a gap at the Fermi level in HSE06.", "The remaining notes are on the crystal's structure and ground state.", "The magnetic order is undecided, since the lowest states are too close to rank with confidence. DFT often gives a metal weak moments that the real one lacks, so this one's may not be real.", "Spin–orbit coupling takes the ground state's largest spin moment from 0.38 to 0.26 μB."]}, "run_times": {"this_property": ["HSE06 single point with band energies, 2 runs (4 atoms, 169 k-points, bands at 7 k-points, spin-polarised): 19 to 61 s each on 16 vCPUs (Intel Xeon).", "PBEsol+U single point, 2 runs (4 atoms, 49 k-points, spin-polarised): 3 to 5 s each on 4 vCPUs (AMD EPYC).", "PBEsol+U search for the lowest filling of the orbitals (4 atoms, 49 k-points, spin-polarised, light settings): 30 s on 4 vCPUs (Intel Xeon 6975P-C).", "Together these used 24 vCPU-minutes."]}}